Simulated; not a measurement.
{"formula": "K3PrDy2S6", "space_group": "C2/m", "property": "electric field gradients and quadrupole couplings", "method": {"name": "r²SCAN+rVV10", "program": "our DFT code", "known_error": "In our tests on 74 crystals, 83 quadrupole couplings of various elements lay typically 10% from the measured ones, and within 25% four times in five, though small ones can be far off."}, "notes": ["The gradients are for atoms at rest. Vzz is the tensor's principal value of largest size. A coupling is the size of eQVzz/h, for the isotope's tabulated quadrupole moment Q (Stone, IAEA, INDC(NDS)-0833, 2021). A site's number counts its element's sites in the structure's order.", "Any hyperfine field from the 4f moments of Pr and Dy is left out.", "The remaining notes are on the crystal's structure and ground state.", "Pr and Dy are calculated as trivalent, with their 4f electrons held in the core, so those moments and levels are left out. Their PAW files are pslibrary's, regenerated with an added f projector that was set by agreement with VASP.", "The gap in r²SCAN+rVV10 is usually too narrow, but the 4f levels that are left out, above all Pr's and Tb's, can really lie inside a wide gap, and make the real one narrower still."], "values": {"sites": {"K1": {"Vzz_1e21_V_per_m2": -1.79, "asymmetry": 0.01, "Vzz_axis": "at 34° to its shortest bond (to S)", "isotope": "39K", "quadrupole_coupling_size_MHz": 2.62, "highest_NQR_line_MHz": 1.31}, "K2": {"Vzz_1e21_V_per_m2": -1.69, "asymmetry": 0.07, "Vzz_axis": "at 44° to its shortest bond (to S)", "isotope": "39K", "quadrupole_coupling_size_MHz": 2.46, "highest_NQR_line_MHz": 1.23}, "Pr": {"Vzz_1e21_V_per_m2": null}, "Dy": {"Vzz_1e21_V_per_m2": null}, "S1": {"Vzz_1e21_V_per_m2": -0.55, "asymmetry": 0.1, "isotope": "33S", "quadrupole_coupling_size_MHz": 0.921, "highest_NQR_line_MHz": 0.461}, "S2": {"Vzz_1e21_V_per_m2": -0.53, "asymmetry": 0.15, "isotope": "33S", "quadrupole_coupling_size_MHz": 0.89, "highest_NQR_line_MHz": 0.447}}}, "structure": {"cell": {"a": 7.067, "b": 12.242, "c": 7.65, "beta": 107.96}, "sites": [["K", "2a", 0, 0, 0], ["K", "4g", 0, 0.335, 0], ["Pr", "2d", 0, 0.5, 0.5], ["Dy", "4h", 0, 0.1669, 0.5], ["S", "4i", 0.2246, 0, 0.7065], ["S", "8j", 0.2411, 0.3279, 0.7068]], "relaxed_in": "r²SCAN+rVV10", "starting_structure": "a calculated one from the Alexandria database"}, "ground_state": {"method": "r²SCAN+rVV10", "program": "our DFT code", "energy_above_hull_meV_per_atom": 5, "magnetic_order_without_4f_moments": "none"}, "notes_on_the_results": {"notes": ["In 10²¹ V/m², Vzz comes out as +5.58 (asymmetry 0.00) at Pr and +3.21 (asymmetry 0.01) at Dy. That isn't given as a value, since the 4f electrons are frozen as a round shell, which leaves out their own gradient."]}, "run_times": {"this_property": ["Our DFT code, r²SCAN+rVV10 single point with electric field gradients (12 atoms, 135 k-points): 9 s on 16 vCPUs (Intel Xeon)."]}}